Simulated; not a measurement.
{"formula": "AgV4S8", "space_group": "C2/m", "property": "plasma frequency and Fermi velocity", "method": {"name": "r²SCAN", "program": "The DFT code and BoltzTraP2 26.3.1", "known_error": "In our tests on 28 metals, its plasma frequencies missed the measured ones by 13% in the median and were mostly too high, most of all in the magnets Fe and FeSn, at 1.7 and 2.6 times the measured."}, "notes": ["BoltzTraP2 interpolated the bands from 324 irreducible k-points. The sums over the Fermi surface are at 300 K, without spin–orbit coupling. The plasma frequency is Drude's, unscreened. All electrons are taken to have one mean free path λ, which isn't calculated. Correlations that make electrons heavier are left out.", "These are the figures of the magnetic order that is given, and can change much with that order.", "The remaining notes are on the crystal's structure and ground state.", "Without a U, r²SCAN can turn an insulating sulfide or selenide with moments into a metal, as r²SCAN did GaV₄S₈ in our tests, though most such metals had no gap in HSE06 either.", "r²SCAN can give a metal moments that are too large, or that the real one lacks, and can choose the wrong order."], "caution": "The crystal's structure or ground state is in some doubt; see the notes after the results.", "values": {"plasma_frequency_eV": 0.87, "rms_fermi_velocity_1e5_m_per_s": 2.01, "resistivity_times_mean_free_path_1e-16_ohm_m2": 136, "lowest_plasma_frequency_eV": 0.58, "highest_plasma_frequency_eV": 1.04, "resistivity_times_mean_free_path_along_best_axis_1e-16_ohm_m2": 91.7, "resistivity_times_mean_free_path_along_worst_axis_1e-16_ohm_m2": 267}, "structure": {"cell": {"a": 11.616, "b": 6.757, "c": 8.26, "beta": 130.46}, "sites": [["Ag", "2a", 0, 0, 0], ["V", "4h", 0, 0.2785, 0.5], ["V", "4i", 0.2637, 0, 0.4885], ["S", "4i", 0.0044, 0, 0.6932], ["S", "4i", 0.4707, 0, 0.2606], ["S", "8j", 0.2327, 0.2563, 0.2804]], "relaxed_in": "r²SCAN", "starting_structure": "a calculated one from the Alexandria database"}, "ground_state": {"method": "r²SCAN", "program": "dft", "energy_above_hull_meV_per_atom": 12, "magnetic_order": "antiferromagnetic", "kind_of_order_is_decided_in_this_method": false}, "notes_on_the_results": {"notes": ["The plasma frequency is 1.04 eV along b, 0.94 at 17° from c and 0.58 at 17° from the normal to the bc plane, with a root mean square of 0.87. On their own k-mesh, these sums have 0.14 states per eV and atom at the Fermi level.", "The resistivity times λ is 91.7 × 10⁻¹⁶ Ω m² along b, 136 at 16° from c and 267 at 16° from the normal to the bc plane, with a harmonic mean of 136.", "The remaining notes are on the crystal's structure and ground state.", "The magnetic order is undecided, since the lowest states are too close to rank with confidence."]}, "run_times": {"this_property": ["r²SCAN single point with band energies, 5 runs (26 atoms, 180 k-points, spin-polarised): from 1.7 min (bands at 44 k-points) to 6.0 min (bands at 320 k-points) on 16 vCPUs (Intel Xeon), summing to 18 min.", "BoltzTraP2, band interpolation and Boltzmann transport, 3 runs (26 atoms, 16 bands): from 4 s (124 irreducible k-points) to 7 s (324 irreducible k-points) on 4 vCPUs (Intel Xeon), summing to 16 s.", "Together these used 4.8 vCPU-hours."]}}